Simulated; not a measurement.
{"formula": "CrO3", "space_group": "P2_1/c", "property": "electric field gradients and quadrupole couplings", "method": {"name": "r²SCAN+rVV10", "program": "dft", "known_error": "In our tests on 74 crystals, 83 quadrupole couplings of various elements lay typically 10% from the measured ones, and within 25% four times in five, though small ones can be far off."}, "notes": ["The gradients are for atoms at rest. Vzz is the tensor's principal value of largest size. A coupling is the size of eQVzz/h, for the isotope's tabulated quadrupole moment Q (Stone, IAEA, INDC(NDS)-0833, 2021). A site's number counts its element's sites in the structure's order.", "The remaining notes are on the crystal's structure and ground state.", "The gap in r²SCAN+rVV10 is typically 20 to 30% too narrow, by our tests."], "values": {"sites": {"Cr": {"Vzz_1e21_V_per_m2": -4.68, "asymmetry": 0.42, "isotope": "53Cr", "quadrupole_coupling_size_MHz": 17.0, "highest_NQR_line_MHz": 8.73}, "O1": {"Vzz_1e21_V_per_m2": 5.38, "asymmetry": 0.2, "Vzz_axis": "at 30° to its shortest bond (to Cr)", "isotope": "17O", "quadrupole_coupling_size_MHz": 3.33, "highest_NQR_line_MHz": 0.992}, "O2": {"Vzz_1e21_V_per_m2": -5.99, "asymmetry": 0.28, "Vzz_axis": "at 70° to its shortest bond (to Cr)", "isotope": "17O", "quadrupole_coupling_size_MHz": 3.71, "highest_NQR_line_MHz": 1.1}, "O3": {"Vzz_1e21_V_per_m2": -5.94, "asymmetry": 0.29, "Vzz_axis": "at 70° to its shortest bond (to Cr)", "isotope": "17O", "quadrupole_coupling_size_MHz": 3.68, "highest_NQR_line_MHz": 1.09}}}, "structure": {"cell": {"a": 6.289, "b": 4.623, "c": 8.257, "beta": 107.9}, "sites": [["Cr", "4e", 0.1735, 0.0146, 0.2927], ["O", "4e", -0.0034, 0.2426, 0.6502], ["O", "4e", 0.3138, 0.1805, 0.4549], ["O", "4e", 0.3307, 0.6365, 0.7046]], "relaxed_in": "r²SCAN+rVV10", "starting_structure": "a calculated one from the Alexandria database"}, "ground_state": {"method": "r²SCAN+rVV10", "program": "dft", "energy_above_hull_meV_per_atom": 78, "magnetic_order": "none"}, "notes_on_the_results": {"notes": ["By Löwdin's projections, O1's p orbital along the axis of Vzz holds 1.51 electrons, and the two across it 1.64 each on average; O2's p orbital along the axis of Vzz holds 1.59 electrons, and the two across it 1.43 each on average; O3's p orbital along the axis of Vzz holds 1.59 electrons, and the two across it 1.43 each on average. These counts move charge from anions to cations, so they compare only between sites with like neighbours, and to about 0.03 electron. In our tests an imbalance of under 0.2 electron followed the gradient poorly.", "The remaining notes are on the crystal's structure and ground state.", "Another structure of this formula, one from the Materials Project in space group Ama2, lies 36 meV per atom below the crystal."]}, "run_times": {"this_property": ["r²SCAN+rVV10 single point with electric field gradients (16 atoms, 160 k-points): 10 s on 16 vCPUs (AMD EPYC).", "r²SCAN+rVV10 single point (16 atoms, 160 k-points): 10 s on 16 vCPUs (Intel Xeon).", "Together these used 5.3 vCPU-minutes."]}}